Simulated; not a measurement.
{"material": "TiAl(101) on IrO₂(100) (rutile structure)", "family": "metal films on ceramics with which they would react", "design": {"metal": "TiAl(101)", "substrate": "IrO2(100)"}, "interface": "TiAl(101) on IrO₂(100) (rutile structure)", "metal_structure": "L1₀", "model": "A clean film on a clean face, at 0 K. It is strained to a common cell with at least six of its atoms to a layer, and never to a smaller one or a multiple of that, even where the two lattices match, so it usually meets the face at many different sites. The work of adhesion is the work to part them, or twice the metal's surface energy if that is less. The contact angle follows from it by the Young–Dupré equation.", "method": "r²SCAN+rVV10 with PAW at 450 eV, in the DFT code. The learned potential PET-MAD searched for the face's reconstruction and the film's placing, and DFT relaxed the lowest that it found, with the ceramic's lower half held and the film's outer layers rigid. There is no dipole correction. Each material's crystal and surface energy, and an insulator's band edges, were calculated once beforehand, and aren't among this design's timed runs.", "check_against_measurements": {"summary": "This method failed its check. On 45 pairs that would react, changes in the work of adhesion were 1.3 J/m² from those of liquid drops, mostly read at second hand, where 0.45 was allowed and predicting none gives 0.94. Under half of the large changes had the right sign. The drops' works were divided by 0.78, for temperature. A real drop lies on the products of its reaction, while this film lies on the unreacted crystal. The angle was not scored, and the height and any barrier are unchecked.", "properties": {}}, "known_limit": "There is no Hubbard U, and no spin unless the metal is a magnet, so the oxide's metal ions at the cut face may be poorly described.", "warnings": ["The film is perfectly ordered, and none of its elements is let gather at a face. Its contact angle is only formal."], "caution": "Some of these results are doubtful; see the notes after them.", "work_of_adhesion_J_per_m2": 4.09, "work_to_part_J_per_m2": 5.59, "work_to_part_before_sides_relax_J_per_m2": 9.59, "work_to_part_by_PET_MAD_J_per_m2": 5.1, "given_back_as_sides_relax_J_per_m2": {"film": 2.19, "ceramic": 1.8}, "contact_angle_degrees": 0, "metal_surface_energy_J_per_m2": 2.05, "ceramic_surface_energy_mean_of_both_faces_J_per_m2": 2.69, "first_layer_above_highest_ceramic_atom_angstrom": 0.59, "first_layer_to_nearest_ceramic_atom": {"Al–O": {"least_angstrom": 1.8, "mean_angstrom": 2.06, "film_atoms": 5, "film_atoms_near_the_least": 4, "near_means_within_angstrom": 0.35}, "Al–Ir": {"least_angstrom": 2.54, "mean_angstrom": 2.7, "film_atoms": 5, "film_atoms_near_the_least": 5, "near_means_within_angstrom": 0.35}, "Ti–O": {"least_angstrom": 1.9, "mean_angstrom": 2.0, "film_atoms": 5, "film_atoms_near_the_least": 5, "near_means_within_angstrom": 0.35}, "Ti–Ir": {"least_angstrom": 2.45, "mean_angstrom": 2.54, "film_atoms": 5, "film_atoms_near_the_least": 5, "near_means_within_angstrom": 0.35}}, "in_the_top_angstrom_of_a_cell_of_the_bare_face": "1 O and 1 Ir", "area_angstrom2": 70.7, "film_principal_strains": [0.0518, -0.0293], "angle_as_laid_between_film_shortest_in_plane_bond_and_face_shortest_repeat_degrees": 76.8, "k_mesh": [4, 3, 1], "crystals": ["IrO₂ is indexed in P42/mnm, with a = 4.473 Å, c = 3.159 Å, as DFT relaxed it. It started from the Crystallography Open Database's entry 2101854, which PET-MAD relaxed first.", "TiAl is indexed in P4/mmm, with a = 2.806 Å, c = 4.057 Å, as DFT relaxed it. It started from the Materials Project's entry mp-1953, which PET-MAD relaxed first."], "structure_relaxed_by_PET_MAD": {"cell_angstrom": [[-4.473, -6.318, 0.0], [8.946, -3.159, 0.0], [0.0, 0.0, 28.088]], "elements": ["O", "O", "O", "O", "O", "Ir", "Ir", "Ir", "Ir", "Ir", "O", "O", "O", "O", "O", "O", "O", "O", "O", "O", "Ir", "Ir", "Ir", "Ir", "Ir", "O", "O", "O", "O", "O", "O", "O", "O", "O", "O", "Ir", "Ir", "Ir", "Ir", "Ir", "O", "O", "O", "O", "O", "O", "O", "O", "O", "O", "Ir", "Ir", "Ir", "Ir", "Ir", "O", "O", "O", "O", "O", "Ti", "Ti", "Ti", "Ti", "Ti", "Al", "Al", "Al", "Al", "Al", "Ti", "Ti", "Ti", "Ti", "Ti", "Al", "Al", "Al", "Al", "Al", "Ti", "Ti", "Ti", "Ti", "Ti", "Al", "Al", "Al", "Al", "Al", "Ti", "Ti", "Ti", "Ti", "Ti", "Al", "Al", "Al", "Al", "Al"], "positions_angstrom": [[1.524, -6.321, 5.5], [-2.95, -6.321, 5.5], [1.524, -3.162, 5.5], [5.997, -6.321, 5.5], [5.997, -3.162, 5.5], [2.205, -4.742, 6.424], [-2.269, -4.742, 6.424], [2.205, -1.583, 6.424], [6.678, -4.742, 6.424], [2.205, -7.901, 6.424], [3.149, -6.321, 7.242], [-1.324, -6.321, 7.242], [3.149, -3.162, 7.242], [-1.324, -3.162, 7.242], [7.622, -3.162, 7.242], [0.925, -4.739, 7.863], [5.398, -7.899, 7.863], [0.925, -1.58, 7.863], [5.398, -4.739, 7.863], [0.925, -7.899, 7.863], [4.474, -6.319, 8.658], [0.0, -6.319, 8.658], [4.474, -3.16, 8.658], [0.0, -3.16, 8.658], [0.0, -0.0, 8.658], [3.618, -4.739, 9.526], [-0.856, -4.739, 9.526], [3.618, -1.58, 9.526], [-0.856, -1.58, 9.526], [3.618, -7.898, 9.526], [1.382, -6.319, 10.109], [-3.119, -6.339, 10.068], [1.379, -3.175, 10.102], [5.849, -6.318, 10.011], [5.842, -3.138, 10.063], [2.311, -4.743, 10.973], [-2.253, -4.731, 10.869], [2.268, -1.587, 10.948], [6.676, -4.744, 10.88], [2.257, -7.901, 10.972], [3.152, -6.361, 11.87], [-1.436, -6.261, 11.893], [3.155, -3.13, 11.776], [-1.456, -3.167, 11.987], [7.49, -3.189, 11.952], [1.14, -4.762, 12.548], [5.41, -7.889, 12.442], [1.055, -1.626, 12.485], [5.144, -4.744, 12.291], [0.967, -7.913, 12.469], [4.553, -6.31, 13.428], [0.431, -6.345, 13.551], [4.541, -3.143, 13.37], [0.497, -3.186, 13.568], [9.261, -3.206, 13.413], [3.409, -4.711, 14.209], [-0.231, -4.786, 14.659], [3.82, -1.537, 14.447], [-0.532, -1.565, 14.471], [3.872, -8.008, 14.4], [2.315, -10.831, 13.3], [0.063, -10.781, 15.71], [5.093, -9.165, 15.79], [-2.872, -11.185, 15.344], [-1.726, -4.827, 13.266], [-4.698, -8.9, 15.959], [1.664, -12.934, 15.692], [-2.046, -8.284, 15.546], [3.385, -7.107, 15.9], [0.909, -8.115, 15.522], [-5.704, -10.34, 17.945], [4.992, -7.666, 18.03], [-2.991, -9.595, 17.911], [2.284, -8.452, 17.924], [-0.338, -9.043, 17.978], [4.162, -10.523, 18.082], [1.514, -11.243, 17.981], [-2.109, -6.772, 17.926], [-1.258, -11.792, 17.985], [0.587, -6.179, 17.913], [3.022, -11.826, 20.28], [0.338, -12.457, 20.28], [-3.24, -8.035, 20.28], [2.128, -6.771, 20.28], [-0.556, -7.403, 20.28], [3.917, -8.982, 20.28], [1.233, -9.614, 20.28], [-2.345, -5.192, 20.28], [-1.451, -10.246, 20.28], [-4.135, -10.878, 20.28], [2.733, -10.19, 22.588], [0.049, -10.822, 22.588], [5.417, -9.558, 22.588], [-2.635, -11.454, 22.588], [-0.846, -5.767, 22.588], [-4.424, -9.242, 22.588], [1.838, -13.033, 22.588], [-1.74, -8.61, 22.588], [3.628, -7.347, 22.588], [0.944, -7.978, 22.588]]}, "structure_relaxed_by_DFT": {"cell_angstrom": [[-4.473, -6.318, 0.0], [8.946, -3.159, 0.0], [0.0, 0.0, 28.088]], "elements": ["O", "O", "O", "O", "O", "Ir", "Ir", "Ir", "Ir", "Ir", "O", "O", "O", "O", "O", "O", "O", "O", "O", "O", "Ir", "Ir", "Ir", "Ir", "Ir", "O", "O", "O", "O", "O", "O", "O", "O", "O", "O", "Ir", "Ir", "Ir", "Ir", "Ir", "O", "O", "O", "O", "O", "O", "O", "O", "O", "O", "Ir", "Ir", "Ir", "Ir", "Ir", "O", "O", "O", "O", "O", "Ti", "Ti", "Ti", "Ti", "Ti", "Al", "Al", "Al", "Al", "Al", "Ti", "Ti", "Ti", "Ti", "Ti", "Al", "Al", "Al", "Al", "Al", "Ti", "Ti", "Ti", "Ti", "Ti", "Al", "Al", "Al", "Al", "Al", "Ti", "Ti", "Ti", "Ti", "Ti", "Al", "Al", "Al", "Al", "Al"], "positions_angstrom": [[1.524, -6.321, 5.5], [-2.95, -6.321, 5.5], [1.524, -3.162, 5.5], [5.997, -6.321, 5.5], [5.997, -3.162, 5.5], [2.205, -4.742, 6.424], [-2.269, -4.742, 6.424], [2.205, -1.583, 6.424], [6.678, -4.742, 6.424], [2.205, -7.901, 6.424], [3.149, -6.321, 7.242], [-1.324, -6.321, 7.242], [3.149, -3.162, 7.242], [-1.324, -3.162, 7.242], [7.622, -3.162, 7.242], [0.925, -4.739, 7.863], [5.398, -7.899, 7.863], [0.925, -1.58, 7.863], [5.398, -4.739, 7.863], [0.925, -7.899, 7.863], [4.474, -6.319, 8.658], [0.0, -6.319, 8.658], [4.474, -3.16, 8.658], [0.0, -3.16, 8.658], [0.0, -0.0, 8.658], [3.618, -4.739, 9.526], [-0.856, -4.739, 9.526], [3.618, -1.58, 9.526], [-0.856, -1.58, 9.526], [3.618, -7.898, 9.526], [1.39, -6.326, 10.09], [-3.096, -6.306, 10.059], [1.382, -3.164, 10.081], [5.865, -6.312, 9.998], [5.866, -3.157, 10.048], [2.283, -4.737, 10.953], [-2.242, -4.701, 10.865], [2.266, -1.575, 10.918], [6.673, -4.761, 10.87], [2.24, -7.909, 10.97], [3.118, -6.348, 11.835], [-1.431, -6.266, 11.89], [3.137, -3.124, 11.762], [-1.522, -3.134, 12.26], [7.425, -3.233, 12.029], [1.029, -4.727, 12.462], [5.342, -7.844, 12.376], [1.007, -1.583, 12.407], [5.14, -4.76, 12.277], [0.918, -7.917, 12.445], [4.471, -6.309, 13.396], [0.355, -6.333, 13.477], [4.498, -3.177, 13.332], [0.551, -3.12, 13.548], [9.242, -3.148, 13.328], [3.317, -4.733, 14.118], [-0.308, -4.747, 14.566], [3.736, -1.548, 14.394], [-0.566, -1.464, 14.529], [3.724, -8.015, 14.327], [2.283, -10.882, 13.314], [-0.077, -10.822, 15.666], [4.867, -9.295, 15.772], [-2.932, -11.207, 15.31], [-1.861, -4.991, 13.297], [-4.88, -9.042, 15.869], [1.486, -12.988, 15.682], [-2.176, -8.438, 15.38], [3.221, -7.15, 15.826], [0.764, -8.17, 15.481], [-5.856, -10.419, 17.891], [4.844, -7.749, 17.979], [-3.165, -9.617, 17.816], [2.138, -8.505, 17.858], [-0.491, -9.118, 17.913], [4.008, -10.604, 18.025], [1.368, -11.299, 17.914], [-2.263, -6.842, 17.819], [-1.409, -11.845, 17.906], [0.451, -6.237, 17.829], [2.883, -11.873, 20.204], [0.199, -12.504, 20.204], [-3.379, -8.082, 20.204], [1.989, -6.818, 20.204], [-0.695, -7.45, 20.204], [3.778, -9.03, 20.204], [1.094, -9.661, 20.204], [-2.484, -5.239, 20.204], [-1.59, -10.293, 20.204], [-4.274, -10.925, 20.204], [2.594, -10.237, 22.512], [-0.09, -10.869, 22.512], [5.278, -9.605, 22.512], [-2.774, -11.501, 22.512], [-0.985, -5.814, 22.512], [-4.563, -9.289, 22.512], [1.699, -13.08, 22.512], [-1.879, -8.657, 22.512], [3.488, -7.394, 22.512], [0.805, -8.026, 22.512]]}, "work_of_adhesion_is_capped": "The calculated work to part is larger than the metal's own work of cohesion, so the work of adhesion is the latter. The work to part is the interface's, and a margin of under about 0.1 J/m² doesn't settle which would break first.", "notes_on_the_results": {"warnings": ["The first layer has been pulled out of shape. For 2 of its 5 Ti, the nearest atom of the film's other layers is 4.70 to 4.71 Å away, against 2.81 Å as it was laid. Parting the film just behind that layer wasn't calculated.", "The ceramic's top, from which the height is taken, is at its highest O, and 0.49 Å above the bare face's. Of the atoms in its outer 1 Å, 4 of 5 O have risen by 0.25 to 0.49 Å and 5 of 5 Ir have risen by 0.17 to 0.39 Å. The rest have kept their heights within 0.1 Å.", "Relaxed from where they part, the two sides would give 6.08 J/m². The work to part is less, since a side lies lower when it's relaxed as it was first made.", "In every placing that PET-MAD tried, some atom left its layer, so this interface is not abrupt.", "By PET-MAD's energies of known phases, these two would react, by 1.78 eV an atom. This is their contact before any new phase has grown."]}, "run_times": ["search of a film's placings with PET-MAD (100 atoms): 77 s on 16 vCPUs (Intel Xeon).", "r²SCAN+rVV10 relaxation of a slab, 7 runs (40 to 100 atoms): 46 to 1,127 s each on 16 vCPUs (AMD EPYC, Intel Xeon)."]}